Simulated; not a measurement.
{"material": "amorphous Zr₅₄Ti₂₄Ni₂₂", "nominal_atomic_percent": {"Ni": 22.0, "Ti": 24.0, "Zr": 54.0}, "how_its_cells_were_made": "The learned potential PET-MAD-S 1.6 cooled 6 melts of about 100 atoms (starting temperature 1700 to 2100 K) at 13 to 17 K/ps, with its pressure corrected to DFT's, to 45% of their starting temperature, and then to 300 K in a few ps. VASP, in r²SCAN at one k-point, without spin, then relaxed each glass's atoms and volume at 0 K. So fast a quench leaves more disorder than a real glass has, and the composition may really crystallise or unmix.", "cell": "Number 1 of 6. One cell's values scatter about the glass's.", "atoms_in_the_cell": {"Ni": 22, "Ti": 24, "Zr": 54}, "structure": {"method": "A learned potential's quench, relaxed in r²SCAN by VASP.", "cubic_cell_side_angstrom": 12.348, "positions_angstrom": {"Ni": [[8.99, 0.02, 6.31], [1.51, 6.61, 4.24], [6.92, 10.54, 3.2], [7.44, 11.54, 10.43], [12.13, 7.55, 0.57], [8.73, 4.1, 4.23], [8.71, 2.97, 0.23], [9.97, 11.78, 10.22], [8.5, 8.42, 6.98], [9.98, 6.42, 3.78], [6.29, 4.33, 4.95], [10.65, 7.61, 7.95], [6.81, 11.13, 0.73], [2.38, 1.69, 2.54], [11.76, 0.37, 11.71], [12.06, 5.35, 7.28], [0.02, 3.84, 10.46], [4.16, 3.32, 1.02], [3.04, 7.58, 9.41], [1.16, 9.73, 1.48], [9.03, 10.18, 1.71], [0.16, 11.33, 4.53]], "Ti": [[3.87, 11.14, 6.27], [7.24, 0.63, 2.17], [5.29, 2.48, 8.91], [3.1, 1.4, 7.62], [2.19, 11.35, 2.96], [3.85, 8.64, 7.25], [4.23, 3.9, 6.72], [10.82, 0.25, 7.88], [7.95, 6.88, 9.13], [9.79, 4.67, 1.96], [5.31, 4.09, 11.44], [11.07, 2.67, 0.33], [12.19, 6.06, 2.69], [0.31, 5.1, 0.25], [0.17, 3.08, 2.55], [9.69, 2.76, 7.03], [2.46, 4.6, 2.19], [10.1, 5.32, 11.58], [5.19, 11.13, 11.28], [5.3, 11.96, 8.56], [10.31, 4.99, 8.86], [6.73, 8.58, 1.73], [9.75, 2.12, 2.79], [5.59, 1.16, 6.51]], "Zr": [[3.71, 1.46, 10.87], [2.2, 1.06, 4.94], [0.2, 2.76, 7.51], [2.39, 7.5, 1.97], [11.8, 7.21, 5.58], [9.64, 7.6, 1.34], [1.64, 8.58, 11.4], [1.95, 11.67, 12.3], [4.18, 9.99, 1.44], [1.79, 4.09, 5.09], [4.99, 6.02, 1.63], [6.92, 10.71, 6.1], [7.3, 6.23, 3.56], [11.17, 4.22, 4.84], [2.3, 6.23, 7.08], [4.86, 8.04, 11.49], [5.04, 8.78, 4.21], [10.35, 2.22, 9.94], [0.99, 8.71, 7.87], [7.08, 4.09, 7.32], [2.9, 5.56, 11.67], [4.53, 2.9, 3.82], [1.16, 11.62, 7.12], [7.93, 0.88, 8.49], [6.67, 1.44, 11.53], [11.22, 10.14, 0.19], [6.26, 7.07, 6.53], [10.52, 7.93, 10.44], [11.66, 9.27, 3.2], [6.89, 3.45, 1.89], [0.91, 1.0, 9.84], [9.37, 11.61, 3.8], [0.46, 6.26, 9.74], [4.5, 0.79, 1.27], [9.1, 5.98, 6.38], [2.47, 3.86, 9.2], [8.68, 8.69, 4.33], [11.99, 0.22, 2.09], [1.63, 2.52, 0.11], [4.07, 5.95, 4.55], [8.89, 10.12, 8.63], [6.0, 9.13, 8.97], [3.0, 10.6, 9.46], [9.26, 0.19, 0.17], [8.0, 9.34, 11.55], [7.64, 1.88, 4.84], [7.92, 3.97, 10.24], [7.38, 6.25, 12.27], [5.0, 5.9, 9.0], [10.79, 10.06, 6.19], [12.13, 10.49, 9.65], [2.01, 9.1, 4.91], [11.36, 1.2, 5.08], [4.97, 12.06, 3.91]]}}, "density": {"method": "The volume that VASP's r²SCAN gave after the learned potential's quench.", "known_error": "Against 31 measured amorphous metals it was 3% high on average, and its root-mean-square error in a change was 9%.", "g_per_cm3": 6.5}, "resistivity": {"method": "Calculated by the Kubo–Greenwood formula, in r²SCAN without spin, by our plane-wave PAW DFT code, at 500 eV on a shifted 3×3×3 mesh. The formula's delta function is broadened to a half-width of 0.1 eV at 1/e of its height. The conductivity is averaged over the axes. The structure is VASP's relaxed one, with no thermal motion, so the temperature enters only by the Fermi function. Spin–orbit coupling, localisation beyond the cell, and a real sample's impurities, voids and surfaces are left out.", "known_error": "It narrowly missed our bar on 93 measured amorphous metals with under 40% of Mn, Fe and Co. It was about 10% low on average, and the root-mean-square error of the logarithm was 26% (32% among films), against 53% for one constant. By a split made afterwards, the 71 that are based on transition metals give 21% against 28%, with 83% of clearly different pairs in the right order, where our bar is 85%. All ten that measure over 300 µΩ cm came out at 0.4 to 0.7 of that. Only one of the 93 held nitrogen, and none was a boride or phosphide of an early transition metal.", "cautions": ["Some of these results are doubtful; see the notes after them."], "at_300_k_microohm_cm": 180.0, "at_other_broadenings_microohm_cm": {"0.05 eV": 187.0, "0.2 eV": 166.0, "0.4 eV": 154.0}, "notes_on_the_results": {"cautions": ["In this cell, the program found no broadening at which the conductivity is level at 300 K.", "Among the checked alloys that were calculated at 100 to 200 µΩ cm, one constant did as well as this method (22%), so a small difference from another such alloy may not be real."]}}, "density_of_states": {"method": "Our sums over the same levels, in r²SCAN without spin, by our plane-wave PAW DFT code, each broadened by exp(−x²/s²) with s = 0.15 eV, and counting both spins.", "known_error": "It wasn't checked against measurements. A measured Sommerfeld coefficient is larger than the bare one, by the electrons' coupling to vibrations and spins.", "at_the_fermi_level_per_ev_and_atom": 1.1}, "run_times": ["r²SCAN ground state and Kubo–Greenwood sums in our DFT code (100 atoms): 476 s on 16 vCPUs (AMD EPYC)."]}